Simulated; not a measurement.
{"material": "amorphous SiO₂/largely crystalline HfO₂ with an oxide layer of Tb", "family": "dipole layers between amorphous silica and largely crystalline hafnia", "design": {"dopant": "Tb", "codopant": null, "share": 50}, "added_cations_1e14_per_cm2": {"Tb": 7.26}, "method": "Learned potentials made this structure. NEP89 quenched the two films, and PET-MAD relaxed them, and then, with every mass set to 25 u, melted the middle of the stack at 5000 K, held it at 3200 K for 4.5 ps, cooled it to 1400 K in 9 ps and then to 100 K, and relaxed it. r²SCAN in our DFT code at 500 eV (PAW, Γ point, dipole correction) then relaxed it for up to 12 steps, towards 0.12 eV/Å. Atoms tagged 0 stayed where the potentials put them, and those tagged 2 moved as one body. The undoped stacks' and crystalline oxides' values were calculated beforehand in our DFT code, with the same PAW files. A threshold shift is the vacuum step of a blank, which is the same stack with a layer of HfO₂, less this stack's. The learned potential is poor for open 4f shells, so it melted Y in place of Tb, and only the DFT relaxation tells the two apart. There Tb is trivalent, with its 4f electrons held in the core, so their levels are left out of the gap.", "check_against_measurements": "This method missed its check: for six elements, differences between mean shifts were 0.32 V off, where 0.25 was allowed and predicting no change gives 0.44. That supports a large change's direction, and not its size. The other quantities are unchecked. No measured shift was compared for Tb.", "limits": "There is no silicon channel, gate metal or fixed charge, and the layer was put at the interface by hand. The potentials have no explicit long-range electrostatics. PET-MAD's energies favour large dipoles more than r²SCAN's do, so it probably exaggerates differences between layers. The slab's free faces can set its gap. The melt's height is fixed by an assumed volume for each oxide, which the added thickness mostly repeats.", "note": "This is one small glass. Its step scatters from glass to glass by 0.6 to 1.2 V, depending on the layer, so only the mean of many is a prediction. A state's shares are as our DFT code divides it among the atoms, and another division would give other shares.", "caution": "Some of these results are doubtful; see the notes after them.", "zero_of_the_shifts": "The blank only adds HfO₂ to HfO₂, which should shift nothing, yet its vacuum step lies 0.26 ± 0.05 V from that of the stack with no layer, for an unknown cause. So the zero of these shifts is unsure by about that much, and those from the blank were mostly more negative than the measured ones.", "threshold_shift_of_all_cells_V": {"mean": -0.387, "standard_error": 0.08, "cells": 128, "mean_from_the_stack_with_no_layer": -0.123}, "r2SCAN": {"vacuum_step_hafnia_less_silica_eV": -0.878, "slab_gap_eV": 4.261, "highest_filled_state_shares": {"O": 0.93, "Si": 0.01, "Hf": 0.03, "Tb": 0.03}, "lowest_empty_state_shares": {"O": 0.51, "Si": 0.01, "Hf": 0.34, "Tb": 0.14}, "threshold_shift_V": -0.952, "largest_force_left_eV_per_angstrom": 0.086, "dopants": {"Tb": {"effective_coordination_number": 5.75, "oxygen_bond_angstrom": 2.295, "share_of_its_oxygens_on_Si": 0.4, "share_of_its_oxygens_on_Hf": 0.74}}, "Si_O_Si_bridges": 40, "oxygens_on_one_Si": 15, "O_O_bonds": 0}, "structure_from_the_learned_potentials": {"cell_angstrom": [10.5, 10.5, 29.0], "elements": "O O Si O O Si O O O O Si Si O Si O O Si Si Si O Si O O O Si Si O O O O Si Si O O O O Si O O O O O Si O Si Si O Si O O O O Si O O O O O O O O Si O Si Si Si O O Si O O O O O Hf O O O O O O Hf Hf Hf Hf O Hf Hf O O O O O O O Hf O Hf O O O O O O Hf O Hf Hf O O Hf O Hf O O O O O Hf Hf Hf O O Hf O O O Hf O O O Hf Hf O O Hf O O O O Hf Hf O O Tb Tb O O Tb Tb O O Tb Tb Tb O O O O O O O Tb O", "tags": "10011100110111100111001010010100011010000001010000110001011001111111010121122121211112211111222221211221122211222122111111112222111221221211222211111111111111111111", "positions_angstrom": [[0.542, 5.556, 11.552], [4.109, 6.675, 7.335], [1.584, 4.051, 7.858], [9.016, 10.08, 12.016], [8.666, 4.811, 11.903], [1.871, 4.78, 11.097], [2.352, 7.379, 5.582], [8.678, 5.124, 7.476], [3.482, 1.924, 10.019], [8.766, 3.473, 9.577], [1.629, 8.667, 6.303], [9.608, 6.137, 12.061], [9.183, 7.436, 11.187], [1.752, 8.814, 9.51], [4.157, 8.292, 12.569], [1.655, 8.47, 7.929], [7.398, 9.168, 8.392], [1.502, 9.23, 14.987], [7.021, 10.442, 16.058], [0.874, 2.052, 14.549], [3.836, 0.393, 6.16], [2.869, 3.189, 7.391], [2.899, 6.051, 12.304], [0.127, 3.354, 7.694], [2.79, 6.396, 14.075], [7.943, 5.652, 6.112], [7.91, 9.407, 5.292], [0.266, 9.154, 10.089], [6.96, 10.434, 7.471], [2.496, 7.627, 10.362], [5.672, 6.67, 7.755], [6.789, 10.482, 5.851], [5.194, 10.15, 5.61], [2.698, 10.069, 9.742], [4.931, 6.621, 10.672], [5.534, 3.272, 6.517], [9.344, 9.02, 10.853], [0.074, 8.82, 5.815], [6.182, 8.06, 8.451], [6.534, 6.389, 6.424], [7.602, 4.289, 5.239], [2.514, 9.981, 5.908], [3.943, 3.288, 6.161], [5.361, 0.067, 9.967], [9.007, 8.393, 6.017], [3.675, 7.288, 11.448], [3.984, 0.674, 7.766], [2.973, 6.073, 6.329], [8.116, 2.613, 7.142], [3.692, 1.853, 5.406], [7.993, 2.195, 11.804], [1.719, 4.512, 9.486], [9.042, 3.619, 7.99], [3.614, 4.779, 5.507], [7.008, 1.477, 5.206], [6.514, 4.162, 10.868], [8.846, 6.849, 5.464], [2.183, 3.382, 11.872], [8.361, 10.104, 15.22], [8.65, 8.45, 7.616], [5.913, 5.393, 8.723], [3.954, 0.518, 9.371], [6.15, 9.892, 13.287], [8.026, 3.6, 11.024], [3.655, 2.776, 11.364], [5.397, 5.131, 10.248], [9.503, 6.45, 13.632], [4.079, 4.266, 10.692], [7.038, 2.917, 5.976], [8.015, 9.47, 9.873], [1.665, 5.462, 7.08], [4.516, 2.001, 12.475], [0.421, 5.933, 23.787], [6.573, 6.542, 12.978], [3.189, 4.246, 19.526], [8.061, 7.674, 21.779], [5.34, 0.679, 21.974], [1.284, 4.33, 19.266], [8.105, 2.422, 23.733], [6.272, 4.642, 18.566], [0.415, 2.433, 23.792], [5.502, 9.274, 18.302], [2.911, 7.802, 19.593], [5.744, 7.913, 13.974], [2.149, 1.807, 16.087], [0.414, 9.436, 23.794], [6.813, 4.174, 23.36], [8.015, 7.789, 19.626], [7.12, 7.067, 15.468], [0.955, 3.401, 16.709], [4.257, 6.581, 14.773], [9.085, 3.97, 18.129], [8.061, 4.171, 21.775], [8.105, 9.419, 23.739], [5.34, 4.179, 21.97], [1.563, 7.684, 23.365], [0.09, 0.681, 21.976], [3.22, 0.653, 19.511], [2.811, 7.69, 21.778], [1.789, 9.661, 19.543], [3.901, 2.463, 20.144], [8.061, 0.67, 21.78], [5.34, 7.682, 21.972], [9.915, 5.758, 16.036], [5.583, 2.901, 17.188], [0.088, 7.683, 21.978], [4.225, 2.429, 22.26], [6.811, 7.674, 23.363], [6.227, 4.276, 15.932], [9.132, 2.337, 20.207], [1.561, 0.684, 23.368], [8.11, 5.918, 23.734], [9.476, 2.428, 22.262], [3.866, 6.025, 20.113], [5.664, 2.427, 23.787], [2.856, 9.435, 23.738], [9.051, 3.37, 14.371], [1.977, 1.362, 18.067], [7.794, 3.974, 19.573], [0.197, 9.237, 18.405], [0.234, 4.176, 15.041], [6.904, 2.174, 18.816], [0.239, 9.666, 14.107], [8.05, 0.602, 19.476], [2.812, 4.182, 21.774], [2.862, 5.934, 23.729], [2.859, 2.437, 23.736], [9.478, 5.928, 22.261], [9.233, 7.833, 17.918], [6.532, 7.442, 18.384], [0.79, 8.944, 16.457], [9.474, 9.43, 22.265], [6.81, 0.674, 23.365], [9.38, 9.326, 20.104], [5.668, 5.927, 23.784], [4.228, 5.93, 22.256], [3.98, 2.305, 15.761], [0.09, 4.178, 21.976], [8.868, 5.921, 20.006], [1.171, 7.322, 18.87], [1.566, 4.181, 23.363], [4.224, 9.431, 22.263], [5.663, 9.427, 23.791], [2.811, 0.688, 21.781], [9.266, 7.884, 15.443], [6.826, 0.32, 11.478], [4.221, 9.396, 20.091], [1.926, 5.124, 14.481], [5.418, 6.085, 17.058], [7.576, 5.128, 14.332], [9.729, 0.542, 18.242], [3.972, 4.131, 17.707], [9.545, 1.018, 13.8], [10.334, 5.764, 18.168], [4.703, 0.739, 14.357], [1.993, 7.786, 14.384], [7.288, 10.236, 17.645], [4.009, 7.865, 17.914], [6.812, 9.51, 19.914], [5.696, 9.438, 15.878], [6.442, 1.434, 15.741], [4.62, 0.616, 18.11], [0.144, 2.531, 18.605], [2.655, 10.398, 15.161]]}, "structure_after_r2SCAN": {"cell_angstrom": [10.5, 10.5, 29.0], "elements": "O O Si O O Si O O O O Si Si O Si O O Si Si Si O Si O O O Si Si O O O O Si Si O O O O Si O O O O O Si O Si Si O Si O O O O Si O O O O O O O O Si O Si Si Si O O Si O O O O O Hf O O O O O O Hf Hf Hf Hf O Hf Hf O O O O O O O Hf O Hf O O O O O O Hf O Hf Hf O O Hf O Hf O O O O O Hf Hf Hf O O Hf O O O Hf O O O Hf Hf O O Hf O O O O Hf Hf O O Tb Tb O O Tb Tb O O Tb Tb Tb O O O O O O O Tb O", "tags": "10011100110111100111001010010100011010000001010000110001011001111111010121122121211112211111222221211221122211222122111111112222111221221211222211111111111111111111", "positions_angstrom": [[0.53, 5.519, 11.493], [4.109, 6.675, 7.335], [1.584, 4.051, 7.858], [8.965, 10.02, 11.967], [8.657, 4.811, 11.832], [1.902, 4.783, 11.081], [2.352, 7.379, 5.582], [8.678, 5.124, 7.476], [3.511, 1.955, 9.951], [8.78, 3.453, 9.563], [1.629, 8.667, 6.303], [9.595, 6.143, 11.924], [9.174, 7.398, 10.979], [1.716, 8.857, 9.49], [4.068, 8.287, 12.509], [1.655, 8.47, 7.929], [7.398, 9.168, 8.392], [1.429, 9.167, 14.83], [6.921, 10.337, 15.853], [0.848, 2.017, 14.331], [3.836, 0.393, 6.16], [2.869, 3.189, 7.391], [2.865, 6.014, 12.18], [0.127, 3.354, 7.694], [2.734, 6.35, 13.947], [7.943, 5.652, 6.112], [7.91, 9.407, 5.292], [0.234, 9.216, 10.04], [6.96, 10.434, 7.471], [2.43, 7.652, 10.319], [5.672, 6.67, 7.755], [6.789, 10.482, 5.851], [5.194, 10.15, 5.61], [2.642, 10.122, 9.744], [4.873, 6.643, 10.581], [5.534, 3.272, 6.517], [9.32, 9.007, 10.786], [0.074, 8.82, 5.815], [6.182, 8.06, 8.451], [6.534, 6.389, 6.424], [7.602, 4.289, 5.239], [2.514, 9.981, 5.908], [3.943, 3.288, 6.161], [5.314, -0.016, 9.932], [9.007, 8.393, 6.017], [3.623, 7.301, 11.362], [3.984, 0.674, 7.766], [2.973, 6.073, 6.329], [8.116, 2.613, 7.142], [3.692, 1.853, 5.406], [8.015, 2.173, 11.755], [1.752, 4.512, 9.469], [9.042, 3.619, 7.99], [3.614, 4.779, 5.507], [7.008, 1.477, 5.206], [6.508, 4.122, 10.826], [8.846, 6.849, 5.464], [2.205, 3.363, 11.835], [8.278, 10.024, 15.044], [8.65, 8.45, 7.616], [5.913, 5.393, 8.723], [3.933, 0.514, 9.36], [6.146, 9.782, 13.145], [8.023, 3.583, 10.991], [3.673, 2.777, 11.312], [5.408, 5.145, 10.249], [9.454, 6.549, 13.453], [4.095, 4.276, 10.69], [7.038, 2.917, 5.976], [8.002, 9.502, 9.842], [1.665, 5.462, 7.08], [4.568, 1.953, 12.361], [0.259, 5.794, 23.521], [6.477, 6.42, 12.804], [3.049, 4.113, 19.278], [7.899, 7.535, 21.512], [5.178, 0.539, 21.707], [1.149, 4.205, 19.036], [7.943, 2.283, 23.466], [6.104, 4.474, 18.322], [0.253, 2.294, 23.526], [5.361, 9.138, 18.055], [2.77, 7.669, 19.337], [5.72, 7.814, 13.829], [2.092, 1.765, 15.881], [0.252, 9.296, 23.527], [6.651, 4.034, 23.094], [7.872, 7.656, 19.361], [7.037, 7.02, 15.285], [0.86, 3.344, 16.504], [4.201, 6.505, 14.63], [8.918, 3.813, 17.86], [7.899, 4.032, 21.508], [7.943, 9.28, 23.472], [5.178, 4.039, 21.704], [1.401, 7.545, 23.098], [-0.072, 0.542, 21.71], [3.099, 0.521, 19.247], [2.649, 7.55, 21.511], [1.666, 9.535, 19.305], [3.759, 2.327, 19.881], [7.899, 0.531, 21.514], [5.178, 7.542, 21.706], [9.71, 5.599, 15.762], [5.479, 2.801, 16.953], [-0.074, 7.544, 21.711], [4.063, 2.29, 21.993], [6.649, 7.535, 23.097], [6.123, 4.176, 15.699], [8.972, 2.206, 19.949], [1.399, 0.544, 23.101], [7.948, 5.779, 23.467], [9.314, 2.289, 21.995], [3.733, 5.894, 19.837], [5.502, 2.288, 23.521], [2.694, 9.296, 23.471], [8.991, 3.271, 14.188], [1.857, 1.245, 17.822], [7.646, 3.83, 19.32], [0.07, 9.113, 18.199], [0.18, 4.076, 14.817], [6.765, 2.034, 18.571], [0.188, 9.629, 13.951], [7.906, 0.465, 19.227], [2.65, 4.042, 21.508], [2.7, 5.794, 23.462], [2.697, 2.297, 23.47], [9.316, 5.788, 21.995], [9.104, 7.711, 17.666], [6.383, 7.306, 18.141], [0.711, 8.842, 16.279], [9.312, 9.291, 21.998], [6.648, 0.534, 23.098], [9.234, 9.188, 19.856], [5.506, 5.788, 23.518], [4.066, 5.791, 21.989], [3.915, 2.225, 15.518], [-0.072, 4.039, 21.71], [8.712, 5.774, 19.732], [1.028, 7.196, 18.635], [1.404, 4.042, 23.096], [4.062, 9.292, 21.996], [5.501, 9.287, 23.524], [2.649, 0.548, 21.514], [9.187, 7.86, 15.256], [6.798, 0.327, 11.413], [4.087, 9.257, 19.825], [1.858, 5.088, 14.338], [5.233, 5.958, 16.838], [7.558, 5.061, 14.226], [9.594, 0.402, 18.002], [3.811, 4.01, 17.446], [9.461, 0.989, 13.659], [10.191, 5.62, 17.906], [4.595, 0.581, 14.171], [1.944, 7.739, 14.226], [7.17, 10.1, 17.431], [3.852, 7.748, 17.65], [6.669, 9.368, 19.671], [5.59, 9.337, 15.672], [6.348, 1.324, 15.534], [4.493, 0.485, 17.85], [0.004, 2.399, 18.362], [2.572, 10.334, 15.017]]}, "notes_on_the_results": {"known_limit": "Where our DFT code holds a lanthanide's 4f shell in the core, it uses pslibrary's PAW files with an added f projector. That projector was set by agreement with VASP, so a repeat in VASP isn't wholly independent. "}, "run_times": ["melt and quench of 2 cells with the learned potential PET-MAD, 64 runs (164 atoms): 2,140 to 5,360 s each on 4 vCPUs (AMD EPYC, Intel Xeon).", "r²SCAN relaxation in our DFT code, 128 runs (164 atoms): 125 to 1,209 s each on 16 vCPUs (AMD EPYC, Intel Xeon).", "HSE06 single point in our DFT code, 4 runs (164 atoms): 485 to 1,834 s each on 16 vCPUs (AMD EPYC, Intel Xeon)."]}